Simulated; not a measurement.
{"formula": "In4Te3", "space_group": "Pnnm", "property": "the gap in a hybrid made for molecules, with unscreened exchange at long range", "method": {"name": "a long-range corrected hybrid, starting from the crystal as relaxed in r²SCAN+rVV10", "program": "dft", "settings": {"hybrid": "CAM-B3LYP"}, "run_in": "CAM-B3LYP", "as_run": ["The DFT code calculated the crystal as relaxed in r²SCAN+rVV10, with no atom moved, in CAM-B3LYP, which has 19% exact exchange at short range and 65% at long range, with parameters fitted to molecules."], "in_general": "CAM-B3LYP (Yanai et al., 2004) and LC-ωPBE (Vydrov and Scuseria, 2006) lack a crystal's screening. Spin–orbit coupling and zero-point motion are left out. Allowing for those, in our tests CAM-B3LYP's gaps were 1 to 3 eV too wide in semiconductors and main-group oxides, and LC-ωPBE's 4 to 5, reaching 5 and 7 with partly filled d shells. CAM-B3LYP was within about 1 eV in alkali halides and alkaline-earth fluorides. The DFT code gives the levels and the moments. Our own scripts find the band edges, taking levels between the k-mesh's points from a like hybrid of shorter range.", "caveats": ["Spin–orbit coupling, which is left out, may narrow this gap. In our tests on 257 tellurides, pooled over methods from PBE and r²SCAN to hybrids and G₀W₀, it took 0.2 eV off the gap in the median, and up to 0.6."]}, "notes": ["The DFT code calculated the crystal as relaxed in r²SCAN+rVV10, with no atom moved, in CAM-B3LYP, which has 19% exact exchange at short range and 65% at long range, with parameters fitted to molecules."], "values": {"band_gap_by_CAM-B3LYP_in_eV": 2.52}, "structure": {"cell": {"a": 12.838, "b": 15.713, "c": 4.454}, "sites": [["In", "4g", 0.0257, 0.1852, 0], ["In", "4g", 0.1063, 0.4292, 0], ["In", "4g", 0.1456, 0.0375, 0], ["In", "4g", 0.1554, 0.7145, 0], ["Te", "4g", 0.3525, 0.4241, 0], ["Te", "4g", 0.3598, 0.0961, 0], ["Te", "4g", 0.3628, 0.7758, 0]], "relaxed_in": "r²SCAN+rVV10", "starting_structure": "a measured one from the Crystallography Open Database"}, "notes_on_the_results": {"notes": ["Band gap (CAM-B3LYP): 2.52 eV, direct, at Γ. Spin–orbit coupling, which is left out, may narrow this gap. In our tests on 257 tellurides, pooled over methods from PBE and r²SCAN to hybrids and G₀W₀, it took 0.2 eV off the gap in the median, and up to 0.6. r²SCAN+rVV10's own gap is 0.33 eV, and direct."]}, "run_times": {"this_calculation": ["CAM-B3LYP single point (28 atoms, 10 k-points): 4.3 min on 32 vCPUs (Intel Xeon).", "The DFT code, double-range-separated hybrid single point with band energies (28 atoms, 10 k-points, bands at 5 k-points): 4.8 min on 32 vCPUs (AMD EPYC).", "Together these used 4.8 vCPU-hours."]}}